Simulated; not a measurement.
{"formula": "Y3PdPt2In3", "space_group": "P-62m", "property": "electron–phonon coupling and superconductivity", "method": {"name": "Harmonic phonons and their coupling to the electrons by linear response in r²SCAN, without spin–orbit coupling, and then the isotropic Eliashberg equations, with an assumed μ* of 0.13, the conventional value (arXiv:cond-mat/9604124), which we take at the phonons' root mean square energy", "program": "dft", "known_error": "In our tests on 39 superconductors it gave 0.3 to 5.5 times the measured transition temperature, and typically 1.3 times, on 20 its λ was typically 1.5 times the value inferred from experiment, and a few metals that hardly superconduct, or don't, got transitions of up to 12 K."}, "notes": ["The mesh of phonons stands for a supercell 11 Å wide. The electrons' smearing of 0.4 eV, with which the phonons were calculated, can hide a weak charge-density wave. For the sums over the Fermi surface, the phonons and their coupling were interpolated onto a much denser mesh.", "Our own script gets the gap at 0 K, which is Δ and not 2Δ, from the isotropic transition by Mitrović's fit, the coherence length from that gap, and the penetration depth from λ and the plasma energy, as means over directions for a crystal without defects."], "caution": "Some of these results are doubtful; see the notes after them.", "values": {"electron_phonon_coupling_lambda": 0.66, "lambda_by_the_element_that_moves": {"Y": 0.21, "Pd": 0.08, "Pt": 0.15, "In": 0.22}, "three_lowest_branches_share_of_lambda_percent": 22, "most_strongly_coupled_share_of_the_zone_that_gives_half_of_lambda_percent": 43, "superconducting_temperature_K": 2.8, "superconducting_temperature_at_other_mu_star_K": {"0.10": 3.9, "0.16": 1.9}, "superconducting_temperature_anisotropic_K": 3.5, "superconducting_temperature_by_mcmillans_formula_K": 3.1, "superconducting_temperature_by_allen_and_dynes_formula_K": 3.2, "superconducting_gap_meV": 0.43, "gap_spread_percent": 44, "london_penetration_depth_nm": 63, "coherence_length_nm": 120, "sommerfeld_coefficient_with_phonon_enhancement_mJ_per_K2_per_mol_of_formula_units": 30, "states_of_both_spins_at_fermi_level_per_eV_per_atom": 0.85, "plasma_energy_eV": 4.0, "root_mean_square_fermi_speed_1e6_m_per_s": 0.4, "coupling_weighted_logarithmic_mean_phonon_energy_meV": 12, "coupling_weighted_root_mean_square_phonon_energy_meV": 14, "lambda_times_mean_square_phonon_energy_meV2": 130, "phonon_energy_below_which_half_of_lambda_lies_meV": 13, "highest_phonon_energy_meV": 24}, "structure": {"cell": {"a": 7.677, "c": 3.817}, "sites": [["Y", "3f", 0.4107, 0, 0], ["Pd", "1a", 0, 0, 0], ["Pt", "2d", "1/3", "2/3", 0.5], ["In", "3g", 0.7422, 0, 0.5]], "relaxed_in": "r²SCAN", "starting_structure": "a calculated one from the Open Quantum Materials Database"}, "ground_state": {"method": "r²SCAN", "program": "dft", "energy_above_hull_meV_per_atom": 0, "magnetic_order": "none"}, "notes_on_the_results": {"notes": ["The density of states is averaged over much less than 0.1 eV, and a mean over that range differs from it.", "The anisotropic transition temperature is from equations that let the gap vary over the Fermi surface, and follow the density of states away from the Fermi level. At a quarter of that temperature, the middle 90% of the states at the Fermi level have gaps of 0.39 to 0.62 meV, a spread of 44% of their mean.", "With an eighth of the points on the mesh for the Fermi surface, λ comes out within 1%, and the transition within 0.1 K. The full mesh's density of states is within 3% of the converged one. The phonons' own mesh wasn't refined. At q = (0, 0, 0.5) and q = (0.5, 0, 0.5) in the reciprocal axes of the cell that is given, where a distortion would double the primitive cell, the phonons are merely interpolated, so an instability there could be missed.", "The Fermi level lies on a narrow peak, where the density of states is 40% above its mean over about 0.2 eV either way. The smeared phonons don't feel that peak, and scattering would wash it out, so λ may be too high. Spin fluctuations are left out, and if they are strong here they would lower the transition, or remove it. Spin–orbit coupling is left out, which may matter with Pt."]}, "run_times": {"this_property": ["r²SCAN single point, 2 runs (9 atoms): 16 s (54 k-points) and 18 s (637 k-points) on 4 vCPUs (Intel Xeon).", "r²SCAN relaxation (9 atoms, 250 k-points, 7 steps): 74 s on 4 vCPUs (Intel Xeon).", "r²SCAN relaxation (9 atoms, 637 k-points, 5 steps): 25 s on 16 vCPUs (Intel Xeon).", "r²SCAN DFPT electron–phonon coupling with its ground state, Boltzmann resistivity and Eliashberg equations (9 atoms, 324 k-points, 12-point q-mesh, 6,144-point fine k- and q-mesh): 12 min on 60 vCPUs (Intel Xeon).", "Together these used 12 vCPU-hours."]}}